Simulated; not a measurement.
{"formula": "V5Mn6Ge", "space_group": "Cmmm", "property": "electric field gradients and quadrupole couplings", "method": {"name": "r²SCAN", "program": "dft", "known_error": "In our tests on 74 crystals, none a known magnet or with a U, 83 quadrupole couplings lay typically 10% from the measured ones, but small ones can be far off, and in four salts with nearly degenerate d orbitals Fe's Mössbauer splittings were mostly 1.6 to 3 times too large."}, "notes": ["The gradients are for atoms at rest. Vzz is the tensor's principal value of largest size. A coupling is the size of eQVzz/h, for the isotope's tabulated quadrupole moment Q (Stone, IAEA, INDC(NDS)-0833, 2021). A site's number counts its element's sites in the structure's order.", "The gradients are those of the magnetic state, whose order, uneven filling of the orbitals or slight distortion can give a site a gradient or an asymmetry that the structure's symmetry forbids. Where it makes a site's atoms differ, the largest is given. An NQR line leaves out the hyperfine field of that order, which would split it.", "The remaining notes are on the crystal's structure and ground state.", "r²SCAN can give a metal moments that are too large, or that the real one lacks, and can choose the wrong order.", "r²SCAN's large moments on V made several metals' volumes over 5% too large in our tests."], "caution": "Some of these results are doubtful; see the notes after them.", "structure": {"cell": {"a": 4.237, "b": 12.721, "c": 6.004}, "sites": [["V", "2a", 0, 0, 0], ["V", "4i", 0, 0.3334, 0], ["V", "4j", 0, 0.3367, 0.5], ["Mn", "4l", 0, 0.5, 0.2429], ["Mn", "8n", 0, 0.1682, 0.248], ["Ge", "2d", 0, 0, 0.5]], "relaxed_in": "r²SCAN", "starting_structure": "a calculated one from the Alexandria database"}, "values": {"sites": {"V1": {"Vzz_1e21_V_per_m2": 4.32, "asymmetry": 0.32, "Vzz_axis": "along c", "isotope": "51V", "quadrupole_coupling_size_MHz": 5.43, "highest_NQR_line_MHz": 1.15}, "V2": {"Vzz_1e21_V_per_m2": -0.31, "asymmetry": 0.68, "Vzz_axis": "along b", "isotope": "51V", "quadrupole_coupling_size_MHz": 0.387, "highest_NQR_line_MHz": 0.079}, "V3": {"Vzz_1e21_V_per_m2": -2.07, "asymmetry": 0.1, "Vzz_axis": "along c", "isotope": "51V", "quadrupole_coupling_size_MHz": 2.61, "highest_NQR_line_MHz": 0.558}, "Mn1": {"Vzz_1e21_V_per_m2": 1.14, "asymmetry": 0.3, "isotope": "55Mn", "quadrupole_coupling_size_MHz": 9.06, "highest_NQR_line_MHz": 2.67}, "Mn2": {"Vzz_1e21_V_per_m2": 0.9, "asymmetry": 0.38, "isotope": "55Mn", "quadrupole_coupling_size_MHz": 7.15, "highest_NQR_line_MHz": 2.09}, "Ge": {"Vzz_1e21_V_per_m2": 1.41, "asymmetry": 0.16, "isotope": "73Ge", "quadrupole_coupling_size_MHz": 6.7, "highest_NQR_line_MHz": 1.11}}}, "ground_state": {"method": "r²SCAN", "program": "dft", "energy_above_hull_meV_per_atom": 0, "magnetic_order": "ferrimagnetic"}, "notes_on_the_results": {"notes": ["By Löwdin's projections, V1's d orbitals hold 3.94 electrons, and dxy + dx²−y² − (dxz + dyz)/2 − dz² is +0.12, with z along the axis of Vzz; V2's d orbitals hold 3.94 electrons, and dxy + dx²−y² − (dxz + dyz)/2 − dz² is −0.01, with z along the axis of Vzz; V3's d orbitals hold 3.93 electrons, and dxy + dx²−y² − (dxz + dyz)/2 − dz² is −0.05, with z along the axis of Vzz. These counts move charge from anions to cations, so they compare only between sites with like neighbours, and to about 0.03 electron. A positive imbalance makes Vzz more positive, but uneven p orbitals, which aren't counted, often outweigh it.", "At Mn1, Mn2 and Ge, a coarser mesh of k-points may change the gradient by up to a quarter, or by 0.04 × 10²¹ V/m² where it is small.", "The remaining notes are on the crystal's structure and ground state.", "A non-collinear magnetic order, of which none was calculated, is likely to be lower."]}, "run_times": {"this_property": ["r²SCAN single point with electric field gradients, 2 runs (12 atoms, spin-polarised): 42 s (540 k-points) and 78 s (1,152 k-points) on 16 vCPUs (AMD EPYC).", "r²SCAN single point (12 atoms, 540 k-points, spin-polarised): 34 s on 16 vCPUs (AMD EPYC).", "Together these used 41 vCPU-minutes."]}}